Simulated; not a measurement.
{"formula": "Sc2Ni2Rh4B", "space_group": "I4/mmm", "property": "magnetic ground state among collinear orders", "method": {"name": "r²SCAN", "program": "dft", "known_error": "On metals of V to Ni other than oxides and halides in our tests, it told rightly whether a magnet has a net moment or is an antiferromagnet in 82 of 96, made strong magnets' net moments 14% too large on average, and gave moments to 13 of 22 that have no magnetic order. Its competing phases and elements may have used any of our builds. Put on one zero, their energies agreed within 0.13 meV per atom in nine of ten, but about one magnetic run in fifty ended in another state."}, "notes": ["The moments are spins alone, and a site's is that within a sphere whose radius is about 0.4 of its atom's shortest bond.", "Moments that are too large can reverse the polarisation's sign, as they do in iron.", "In our tests r²SCAN made most magnetic metals' net moments too large, a few by over half. A weak moment can be several times too large, and even a large one may not be real."], "caution": "Some of these results are doubtful; see the notes after them.", "values": {"magnetic_order": "ferromagnetic", "kind_of_order_is_decided_in_this_method": true, "net_moment_μB_per_formula_unit": 1.82, "magnetisation_T": 0.18, "site_moments_μB": {"Sc": -0.07, "Ni": 0.59, "Rh": 0.24}, "spin_polarisation_at_fermi_level_percent": -41, "list_of_orders": [{"order": "parallel spins", "energy_meV_per_magnetic_atom": 0}, {"order": "spins opposed in all of the Ni–Ni pairs at 3.60 Å and all at 3.95 Å (0.4 μB on Ni and no moment on Rh)", "energy_meV_per_magnetic_atom": 51}, {"order": "spins opposed in none of the Ni–Ni pairs at 3.60 Å and all at 3.95 Å (0.3 μB on Ni and 0.1 μB on Rh)", "energy_meV_per_magnetic_atom": 57}, {"order": "no moments", "energy_meV_per_magnetic_atom": 60}]}, "structure": {"cell": {"a": 5.645, "c": 7.539}, "sites": [["Sc", "4d", 0, 0.5, 0.25], ["Ni", "4e", 0, 0, 0.262], ["Rh", "8h", 0.2576, 0.2576, 0], ["B", "2a", 0, 0, 0]], "relaxed_in": "r²SCAN", "starting_structure": "a calculated one from the Alexandria database"}, "ground_state": {"method": "r²SCAN", "program": "dft", "energy_above_hull_meV_per_atom": 0}, "notes_on_the_results": {"notes": ["By their coarse meshes of k-points, the list's energies can be several meV off.", "The polarisation is averaged over about 0.1 eV, and is negative since it favours the minority spin.", "This is the lowest state found from 17 collinear starts. The list's distances and energies, per Ni, are from rougher runs with fewer k-points, on the structure relaxed from parallel spins. With the two compared states relaxed and with the full k-points, the best other state lies 52 meV per Ni higher. The list leaves out further states, from +61 up."]}}